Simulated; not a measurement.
{"formula": "LaIrPtSn2", "space_group": "P4/nmm", "property": "optical response and colour of a metal", "method": {"name": "r²SCAN", "program": "dft", "known_error": "In our tests on 21 metals, its reflectance near 633 nm missed the measured one by 4 percentage points in the median, but by 19 to 28 in copper, TiN and AuAl₂, and in an earlier test by 38 in VN."}, "notes": ["The spectrum is that of independent particles, without local fields or spin–orbit coupling. The free electrons' damping isn't calculated, but taken as 0.1 eV. The transitions between bands are smeared by 0.1 eV, and their lifetimes, which would smooth peaks and dips, are left out.", "A reflectance is a flat surface's at normal incidence, and the colour is that of its mirror reflection in daylight. They and ε are means over polarisations. The film is free-standing and has that mean ε, and the sunlight is AM1.5G. The sphere is far smaller than the wavelength, and a value for a range is a mean over photon energy.", "r²SCAN misplaces the f levels of La, so the transitions from or to them are unreliable.", "The lowest plasmon is taken as the first energy at which ε₁ rises through zero with an ε₂ under 2, or under 5 if that zero is sharp. The strongest peak of energy loss can lie far higher. Over 8 eV ε₁ often grazes zero, so the plasmon can be many eV wide, and another zero could have counted. Its energy hasn't been tested against measurement."], "caution": "The crystal's structure or ground state is in some doubt; see the notes after the results.", "values": {"unscreened_plasma_energy_of_free_electrons_eV": 4.34, "least_unscreened_plasma_energy_over_polarisations_eV": 2.55, "polarisation_of_plasmon_and_onset": "across c", "lowest_plasmon_eV": 14.1, "interband_onset_eV": null, "reflectance_percent": {"450 nm": 39, "550 nm": 44, "633 nm": 52, "650 nm": 54}, "permittivity_at_633_nm": {"ε1": -3.5, "ε2": 12}, "interband_ε2": {"0.5 eV": 68, "0.75 eV": 53, "1 eV": 37, "1.25 eV": 21, "1.5 eV": 14, "2 eV": 11, "3 eV": 8.8, "5 eV": 7.9}, "plasmonic_quality_−ε1/ε2_at_633_nm": 0.3, "colour_CIELAB": {"L*": 73, "a*": 3, "b*": 6, "C*": 7}, "sunlight_absorbed_by_an_opaque_piece_percent": 42, "daylight_through_a_10_nm_film_percent": 39, "width_of_hyperbolic_range_eV": 0.0, "absorption_of_a_small_sphere_in_water_um2_per_um3": {"400 to 700 nm": 23, "700 to 1350 nm": 7.1}, "mean_interband_ε2_from_800_to_2500_nm": 37}, "structure": {"origin_choice": 2, "cell": {"a": 4.617, "c": 10.533}, "sites": [["La", "2c", 0.25, 0.25, 0.2504], ["Ir", "2c", 0.25, 0.25, 0.6273], ["Pt", "2a", 0.75, 0.25, 0], ["Sn", "2b", 0.75, 0.25, 0.5], ["Sn", "2c", 0.25, 0.25, 0.8714]], "relaxed_in": "r²SCAN", "starting_structure": "a calculated one from the Open Quantum Materials Database"}, "ground_state": {"method": "r²SCAN", "program": "dft", "energy_above_hull_meV_per_atom": 23, "magnetic_order": "none"}, "notes_on_the_results": {"notes": ["The free electrons' plasma energy is 4.34 eV (5.0 across c and 2.5 along c). The plasmon is given for light polarised across c, where the crystal conducts best. That polarisation's ε₁ first rises through zero at 2.22 eV, but with an ε₂ of 11 that is too damped to count as a plasmon. The lowest zero that is sharp, or has little loss, is the plasmon at 14.10 eV.", "Up to 8 eV, the mean ε₂ of the transitions between bands has a local peak of 10 at 3.9 eV. For light polarised across c, the ε₂ of the transitions between bands is already over 1 at 0.3 eV, the lowest energy that is looked at, so no onset is given. A clear window, in which it stays under 1 just above the plasmon, is looked for only where the plasmon lies under 5 eV.", "The absorption of a small sphere of it in water has no strong, clear peak between 0.5 and 5 eV, but rises to 53 μm² per μm³ by 5 eV. The sphere's plasmon needs ε₁ near −3.5 and a small ε₂.", "From 5.08 eV to 6.17 eV, ε₁ is negative for one polarisation and positive for another, and that is the widest of several such stretches. But to count as hyperbolic it has to be larger in size than ε₂ in both, and no such range is 0.05 eV wide. Within that stretch it comes nearest at 5.67 eV, where ε is 0.79 + 7.8i across c and −0.76 + 7.6i along c.", "The remaining notes are on the crystal's structure and ground state.", "The crystal lies 23 meV per atom above another structure of this formula, one from our own calculations in space group P4/nmm too but with its atoms arranged differently."]}, "run_times": {"this_property": ["r²SCAN single point with independent-particle optics (10 atoms, 256 k-points, 128-point k-mesh for the optics, 186 bands, k·p interpolation between the k-points): 2.5 min on 4 vCPUs (AMD EPYC)."]}}